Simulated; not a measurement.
{"step": "AlCl* + H* → Al* + HCl*", "face": "Al₃Ti(110)", "about": "Part of a network of reactions for the thermal atomic layer deposition of Al3Ti on itself. The slab was cut from the crystal at rev-vdW-DF2's lattice (a = 3.833, c = 8.610 Å), and is 8.1 Å thick, with its lowest 57% of atoms held and Al outermost. In rev-vdW-DF2 it had the lowest surface energy of 23 endings of 9 low-index faces that aren't polar, each in its smallest cell, at chemical potentials midway between those of the film's equilibria with its two neighbouring solids. In rev-vdW-DF2's tests of this slab with Cl, CO and an adatom, a finer k-mesh than the energies' moved an energy of adsorption by up to 0.03 eV (1.9%), a wider cell (where the site was the same) by 0.007 eV (0.5%), and more held layers by 0.07 eV (4.5%), where the percentages are of those energies' mean size.", "method": "Plane-wave PAW DFT in our DFT code. rev-vdW-DF2 made the structures and vibrations, from starts that learned potentials proposed, and r²SCAN+rVV10, optB88-vdW and RPBE are single points on those structures. optB88-vdW is close kin to rev-vdW-DF2, so their agreement shows little, and RPBE has no dispersion, so it binds large fragments too weakly. A star marks what is adsorbed. Each fragment is alone in its cell on a clean face, where a film that grows is crowded and rough. Energies are electronic, with no zero-point energy unless they say so. The slab is Al66Ti18, with its lowest 48 atoms held, in a cell of 1.40 nm² by 25 Å, with a dipole correction. Its k-mesh is 2×2 shifted for structures and 3×3 shifted for energies, which are extrapolated from a Gaussian smearing of 0.2 eV. Each energy had a search for lower electronic states. rev-vdW-DF2's also tested for a magnet, and the other methods have spin only where it found one. Wavenumbers are with the slab held still, so by the reduced mass the stretch of a bond to one of its atoms is too low, by up to about half where that atom is much the lighter. Reactants and products are each at their lowest found, and apart, from runs that aren't among those timed here. Atoms count as bonded within 1.22 times the sum of their covalent radii plus 0.1 Å, and hollows of different stacking aren't told apart.", "search": "The learned potential PET-MAD began 18 scans and 40 guesses with the bonds half made, and refined the lowest, which it also tried at 24 other places. Another learned potential climbed from 32 copies of the lowest tops. DFT tried 1 of the lowest paths, and a lower one may exist. Moves between sites and conformers are taken to be faster than the step. One calculator jumped between all these structures, which is the likely cause of any warning on its trajectory's energy.", "known_errors": ["Against 15 barriers of small molecules on Ru, Rh, Ir and NiAl, derived from measurements (three are those of functionals that match molecular beams, one of them RPBE), the mean absolute error was 0.41 eV (46% of the mean size) in rev-vdW-DF2, 0.50 (55%) in r²SCAN+rVV10, 0.35 (39%) in optB88-vdW and 0.16 (18%) in RPBE. On average rev-vdW-DF2 put the 7 from the gas 0.56 eV (77%) too low, the 5 splittings on the surface 0.29 eV (31%) too low and the 3 recombinations 0.28 eV (22%) too high. In rev-vdW-DF2, 29 differences between them of over 0.2 eV (0.87 on average) were 58% off, and 86% had the right sign. So rev-vdW-DF2 missed our pass mark (0.2 eV and 25%, with differences under 50% off and 85% right in sign). RPBE met it. Trends between faces are barely tested. No measured case had a halogen, a precursor or a large ligand, or was on Mo or a silicide.", "In all 26 whole reactions that were checked against tabulated enthalpies (of metal halides, carbonyls and RuO₄), all four methods put the way from the gaseous precursor to the film too far uphill, by a mean 1.6 to 1.9 eV a molecule (47% to 57% of the mean size). Their spread doesn't show this error, and how it's shared among the steps is unknown.", "A random 162 steps were searched again on PET-MAD alone, about three times as hard and from another seed. In rev-vdW-DF2 its top was over 0.1 eV lower (about 14% of a typical barrier) in 24, and that much higher in 11. Only 10 of the lower ones were converged saddles that lead to the products, and those were at most 0.5 eV lower.", "As a test of the program alone, VASP made r²SCAN+rVV10 single points on the same structures for 1099 steps of smaller fragments without spin. Its barriers differed from our DFT code's by a mean 0.004 eV (0.6% of their mean size), and by at most 0.03."], "outcome": "The top is a saddle that was converged on DFT's forces, with a negative curvature along its mode. DFT relaxations from its two sides gave the structures before and after it. Those could stop at 0.05 eV/Å, so either may be a shelf and no true minimum.", "top_above_the_reactants_eV": {"rev-vdW-DF2": 1.96, "r²SCAN+rVV10": 2.16, "optB88-vdW": 2.02, "RPBE": 1.91, "range": "0.25 eV, 12% of their mean size (0.20 eV without RPBE)"}, "reaction_energy_eV": {"rev-vdW-DF2": 1.61, "r²SCAN+rVV10": 1.76, "optB88-vdW": 1.64, "RPBE": 1.42, "range": "0.34 eV, 21% of their mean size (0.15 eV without RPBE)", "signs": "agree"}, "rates": {"about": "By transition-state theory, at kT/h over the highest in free energy of the top and the two sides, with no tunnelling, diffusion or count of equivalent paths. Where two fragments meet, a constant is per site, and is to be multiplied by both coverages. The adsorbate's atoms vibrate harmonically on a rigid slab, with imaginary modes and those under 50 cm⁻¹ raised to that, which understates the entropy of what is loosely bound.", "°C": [200, 300, 400], "forward": {"rev-vdW-DF2_zero_point_change_to_the_top_eV": -0.12, "rev-vdW-DF2_prefactor_over_the_top_at_300_°C_per_s": "1.8e+13", "log10_rate_constant_per_s": {"rev-vdW-DF2": [-6.5, -3.0, -0.5], "r²SCAN+rVV10": [-8.6, -4.7, -2.0], "optB88-vdW": [-7.1, -3.5, -0.9], "RPBE": [-5.9, -2.5, -0.1], "range": [2.7, 2.2, 1.9], "range_without_RPBE": [2.1, 1.7, 1.5]}}, "backward": {"rev-vdW-DF2_zero_point_change_to_the_top_eV": -0.1, "rev-vdW-DF2_prefactor_over_the_top_at_300_°C_per_s": "8.2e+11", "log10_rate_constant_per_s": {"rev-vdW-DF2": [9.2, 9.7, 10.0], "r²SCAN+rVV10": [8.7, 9.3, 9.7], "optB88-vdW": [9.0, 9.5, 9.9], "RPBE": [7.8, 8.5, 9.0], "range": [1.4, 1.2, 1.0], "range_without_RPBE": [0.5, 0.4, 0.3]}}}, "in_rev-vdW-DF2": {"apart": {"AlCl*": "Al to 4 Al and 1 Ti", "H*": "H to 2 Al and 1 Ti", "Al*": "Al to 5 Al", "HCl*": "no bond to the slab"}, "along_the_path": {"before": {"eV_against_the_top_on_the_structures_mesh": -1.83, "parting_Al1–Cl2_Å": 2.12, "forming_Cl2–H3_Å": 6.19, "bonded": "Al to 4 Al and 1 Ti; H to 2 Al and 1 Ti"}, "top": {"eV_against_the_top_on_the_structures_mesh": 0.0, "parting_Al1–Cl2_Å": 2.73, "forming_Cl2–H3_Å": 1.57, "bonded": "Al to 5 Al"}, "after": {"eV_against_the_top_on_the_structures_mesh": -0.35, "parting_Al1–Cl2_Å": 4.46, "forming_Cl2–H3_Å": 1.32, "bonded": "Al to 5 Al"}}, "at_the_top": {"bonds_to_the_slab_Å": {"Al1–Al(s)": [2.66, 2.8, 2.81, 2.84, 2.85]}, "own_bonds_Å": {"Al1–Cl2": 2.73, "Cl2–H3": 1.57}, "bader_charge_e": -0.38, "bader_charges_e": {"Al1": 0.21, "Cl2": -0.54, "H3": -0.06}, "work_function_eV": {"clean": 4.3, "with_it": 4.56}, "largest_move_of_a_slab_atom_Å": 0.26, "wavenumbers_cm-1": "781i 42 60 102 171 201 260 499 561", "structure_Å": "Al1 0.00 0.00 1.30; Cl2 -2.26 0.54 2.73; H3 -2.64 1.04 1.29; Al(s) 0.11 -0.01 -1.36; Al(s) 1.43 -2.12 0.06; Al(s) -1.21 2.21 -0.04; Al(s) -1.24 -2.17 0.04; Al(s) 1.43 2.10 0.10"}}, "run_times": ["a search for a fragment's poses with the learned potential PET-MAD (86 atoms): 197 s on 16 vCPUs (Intel Xeon).", "a search for a step's saddles with the learned potential PET-MAD (87 atoms): 1,461 s on 16 vCPUs (AMD EPYC).", "rev-vdW-DF2 search for a saddle and its ends in our DFT code, with the learned potential PET-MAD choosing the steps, 2 runs (87 atoms): 607 to 1,087 s each on 16 vCPUs (Intel Xeon).", "rev-vdW-DF2 relaxation of a slab in our DFT code (84 atoms): 22 s on 16 vCPUs (AMD EPYC).", "rev-vdW-DF2 single point on a slab in our DFT code, with a search for lower electronic states, 3 runs (84 to 87 atoms): 16 to 228 s each on 16 vCPUs (AMD EPYC, Intel Xeon).", "r²SCAN+rVV10 single point on a slab in our DFT code, with a search for lower electronic states, 2 runs (84 to 87 atoms): 87 to 105 s each on 16 vCPUs (AMD EPYC).", "optB88-vdW single point on a slab in our DFT code, with a search for lower electronic states, 2 runs (84 to 87 atoms): 23 to 35 s each on 16 vCPUs (AMD EPYC).", "RPBE single point on a slab in our DFT code, with a search for lower electronic states, 2 runs (84 to 87 atoms): 21 s each on 16 vCPUs (AMD EPYC).", "searches for saddles and their ends with a learned potential, and not DFT (87 atoms): 8 s on one shared H100.", "rev-vdW-DF2 force constants of an adsorbate by finite differences in our DFT code (87 atoms): 185 s on 16 vCPUs (AMD EPYC)."]}